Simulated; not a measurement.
{"formula": "Lu2SeS2", "space_group": "Immm", "property": "refractive index and optical absorption", "method": {"name": "r²SCAN+rVV10 by independent particles, moved to HSE06's gap, without excitons, local fields, phonons or spin–orbit coupling", "program": "dft", "known_error": "In our tests on 54 crystals with direct gaps over 1.2 eV, it missed the refractive index measured below the gap by 3% on average, while Abbe numbers were about a quarter too high, and absorption near the edge was often only half the measured."}, "notes": ["The onsets share the error of HSE06's gap. In our tests on 150 semiconductors to which it gave 1 to 4 eV, HSE06 missed the measured gap by 0.3 eV on average, and was up to about 1 eV too narrow in ionic ones.", "Coordinates of k are in the reciprocal axes of the conventional cell.", "The remaining notes are on the crystal's structure and ground state.", "The gap in r²SCAN+rVV10 is typically 20 to 30% too narrow, by our tests."], "caution": "Some of these results are doubtful; see the notes after them.", "structure": {"cell": {"a": 3.907, "b": 5.263, "c": 12.258}, "sites": [["Lu", "4i", 0, 0, 0.1621], ["Se", "2b", 0, 0.5, 0.5], ["S", "4j", 0.5, 0, 0.3093]], "relaxed_in": "r²SCAN+rVV10", "starting_structure": "a calculated one, made by putting other elements into a structure from the Materials Project or the Crystallography Open Database and relaxing it with the learned potential PET-OMat"}, "values": {"refractive_index_at_long_wavelengths": 2.44, "electronic_permittivity": 5.97, "refractive_index_at_589_nm": 2.6, "refractive_index_at_589_nm_by_polarisation": {"along a": 2.68, "along b": 2.53, "along c": 2.58}, "birefringence_at_long_wavelengths": 0.113, "birefringence_at_589_nm": 0.152, "abbe_number": 12, "onset_of_direct_absorption_at_1_per_μm_eV": 3.24, "onset_above_band_gap_eV": 0.65, "onset_of_direct_absorption_at_10_per_μm_eV": 3.61, "direct_absorption_at_589_nm_per_μm": 0, "efficiency_of_an_ideal_solar_cell_0.5_μm_thick_by_direct_absorption_percent": 2.0}, "ground_state": {"method": "r²SCAN+rVV10", "program": "dft", "energy_above_hull_meV_per_atom": 4, "magnetic_order": "none"}, "notes_on_the_results": {"notes": ["Every transition is moved up by 0.60 eV, which makes the least direct gap 3.22 eV, as in HSE06. The band gap in HSE06 is 2.59 eV, and without phonons nothing is absorbed between the two.", "The transition across r²SCAN+rVV10's least direct gap, at a point near k = (0, 0, 0.84), is weak: its Kane energy 2|p|²/m is 0.01 eV, as a mean over polarisations (0.00 along a, 0.04 along b and 0.00 along c). The first transition at that point whose mean Kane energy is 1 eV or more lies 0.17 eV higher.", "Some polarisation reaches 1 per μm at 3.22 eV, and at 3.61 eV all of them do, a spread of 0.39 eV. By axis, it is first reached at 3.31 eV along a, 3.61 eV along b and 3.22 eV along c.", "Up to 10 eV, the mean ε₂, smoothed by 0.1 eV, has peaks of 7.0 at 4.4 eV, 7.4 at 5.2 eV, 7.8 at 6.2 eV and 6.9 at 7.6 eV.", "Sunlight (AM1.5G) offers 5.2 mA/cm² above the band gap of 2.59 eV, of which a film 500 nm thick on a mirror, with no reflection at its front, absorbs 1.0 by direct transitions. With only the radiative loss of a perfect absorber with that gap, a film's efficiency would be 2.0%. With so indirect a gap a real film also absorbs with a phonon's help, as silicon does, and could be far more efficient.", "Spin–orbit coupling, which is left out, narrows the band gap by 0.06 eV, and may move the onsets by as much."]}, "run_times": {"this_property": ["HSE06 single point with band energies (5 atoms, 72 k-points, bands at 6 k-points): 24 s on 16 vCPUs (Intel Xeon).", "r²SCAN+rVV10 single point with independent-particle optics (5 atoms, 144 k-points, 73 bands, k·p interpolation between the k-points): 50 s on 4 vCPUs (Intel Xeon).", "r²SCAN+rVV10 single point with independent-particle optics (5 atoms, 144 k-points, 1 k-point for the optics, 21 empty bands): 20 s on 4 vCPUs (Intel Xeon).", "Together these used 11 vCPU-minutes."]}}